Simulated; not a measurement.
{"formula": "FeSbS", "space_group": "P2_1/c", "property": "elastic stiffness", "method": {"name": "r²SCAN, from the stresses under strains of about 1% with the atoms relaxed, at 0 K", "program": "dft", "known_error": "In our tests of r²SCAN on semiconductors and insulators without moments, the bulk modulus was typically 6% from the measured one (167 crystals), and the shear modulus 4%, mostly too high (57)."}, "notes": ["The constants are the independent ones, in Voigt's notation, with x along a and y in the plane of a and b.", "The first three moduli are a polycrystal's, as Hill's means of Reuss's and Voigt's bounds, and they give the sound speeds and the Debye temperature. The hydrostatic bulk modulus is a single crystal's, in the limit of zero pressure. The minimum conductivity is Cahill's estimate of what vibrations alone would carry in the same solid fully disordered, at high temperature, and isn't the crystal's.", "An elastically stable crystal can still have unstable vibrations.", "The values leave out spin–orbit coupling."], "caution": "The crystal's structure or ground state is in some doubt; see the notes after the results.", "structure": {"cell": {"a": 6.018, "b": 5.908, "c": 5.996, "beta": 112.19}, "sites": [["Fe", "4e", 0.1986, 0.0169, 0.1972], ["Sb", "4e", 0.3527, 0.6319, 0.1305], ["S", "4e", 0.1415, 0.137, 0.8288]], "relaxed_in": "r²SCAN", "starting_structure": "a measured one from the Crystallography Open Database"}, "values": {"bulk_modulus_GPa": 128, "shear_modulus_GPa": 105, "young_modulus_GPa": 247, "poisson_ratio": 0.18, "elastically_stable": true, "elastic_constants_GPa": {"C11": 271, "C12": 56.9, "C13": 56.3, "C22": 298, "C23": 44.1, "C33": 277, "C44": 98.5, "C55": 91.1, "C66": 116, "C15": 9.7, "C25": -17.9, "C35": -16.6, "C46": -20.8}, "density_g_per_cm3": 7.05, "hydrostatic_bulk_modulus_GPa": 128, "bulk_modulus_bounds_GPa": [128, 129], "shear_modulus_bounds_GPa": [103, 107], "universal_anisotropy_index": 0.2, "bulk_over_shear_modulus": 1.22, "young_moduli_along_x_y_z_GPa": [249, 279, 258], "linear_compressibilities_along_x_y_z_per_TPa": [2.57, 2.5, 2.74], "longitudinal_sound_speed_km_per_s": 6.17, "transverse_sound_speed_km_per_s": 3.86, "mean_sound_speed_km_per_s": 4.25, "debye_temperature_K": 497, "minimum_lattice_thermal_conductivity_W_per_m_K": 1.2}, "measured": ["Measured: density 6.72 g/cm³ (gudmundite, measured on natural mineral).", "Measured: density 6.978 g/cm³ (gudmundite, 298 K, X-ray diffraction)."], "ground_state": {"method": "r²SCAN", "program": "dft", "energy_above_hull_meV_per_atom": 114, "magnetic_order": "none"}, "notes_on_the_results": {"notes": ["The remaining notes are on the crystal's structure and ground state.", "Without spin–orbit coupling, a narrow gap in r²SCAN of a compound of Sb, Te, Hg or Tl can be too wide as well as too narrow."]}, "run_times": {"this_property": ["r²SCAN relaxation in a fixed cell for the elastic constants, 3 runs (12 atoms, 280 k-points, 5 steps): 41 s to 4.7 min each on 4 vCPUs, summing to 6.4 min.", "r²SCAN relaxation in a fixed cell for the elastic constants, 5 runs (12 atoms, 280 k-points): from 26 s to 48 s (both of those: 5 steps) on 16 vCPUs, summing to 2.9 min.", "Together these used 71 vCPU-minutes."]}}